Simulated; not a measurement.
{"formula": "MnSb3(PO4)6", "space_group": "P1", "property": "surface energy and band edges", "of": {"face": "(0 1 0)", "terminations": ["half a plane of O, with O at 0.43 Å beneath it as cut", "O, with half a plane of O at 0.18 Å and O at 0.95 Å beneath it as cut"]}, "method": {"name": "r²SCAN+U (U = 1.7 eV on Mn) on a slab", "program": "dft"}, "notes": ["The cut isn't flat, but goes round some atoms.", "The cut breaks 4.1 Sb–O (1.94 to 1.97 Å) and 1.4 Mn–O (2.11 Å) bonds per nm², for the two new faces together.", "The slab's two sides differ, so its energy and stress are their means, and any pair of numbers is in the order of the terminations.", "With a U, the d or f electrons at a face may have several states, and no other was sought.", "The slab is bare and stoichiometric. A learned potential (PET-OMat) chose its cut.", "The values leave out spin–orbit coupling.", "The remaining notes are on the crystal's structure and ground state.", "In our tests on oxides, the gap in r²SCAN with a U missed measured ones by 0.5 eV on average, and was about as often too wide as too narrow.", "r²SCAN+U can choose the wrong magnetic order, or give one to a crystal that really has none.", "With a U, an order of the d orbitals can distort a crystal far more than it really does."], "caution": "Some of these results are doubtful; see the notes after them.", "values": {"mean_surface_energy_J_per_m2": null, "ionisation_energy_eV": null, "electron_affinity_eV": null}, "structure": {"cell": {"a": 8.253, "b": 8.299, "c": 8.8, "alpha": 62.09, "beta": 89.97, "gamma": 60.62}, "sites": [["Mn", "1a", 0, 0, 0], ["Sb", "1a", 0.2098, 0.5802, 0.6294], ["Sb", "1a", 0.4932, 0.0098, 0.4859], ["Sb", "1a", 0.7017, 0.5938, 0.1119], ["P", "1a", 0.0991, 0.0843, 0.2974], ["P", "1a", 0.3153, 0.0802, 0.8133], ["P", "1a", 0.386, 0.5055, 0.3069], ["P", "1a", 0.5989, 0.514, 0.8068], ["P", "1a", 0.8166, 0.8005, 0.3028], ["P", "1a", 0.8922, 0.7933, 0.813], ["O", "1a", 0.0935, 0.672, 0.7904], ["O", "1a", 0.1304, 0.0386, 0.1496], ["O", "1a", 0.1377, 0.885, 0.4779], ["O", "1a", 0.1758, 0.0106, 0.8551], ["O", "1a", 0.195, 0.6576, 0.1671], ["O", "1a", 0.2357, 0.3023, 0.7931], ["O", "1a", 0.2398, 0.147, 0.3253], ["O", "1a", 0.3453, 0.111, 0.6306], ["O", "1a", 0.3734, 0.479, 0.4925], ["O", "1a", 0.4565, 0.448, 0.7944], ["O", "1a", 0.4884, 0.2739, 0.3373], ["O", "1a", 0.5164, 0.917, 0.9602], ["O", "1a", 0.5233, 0.7293, 0.6225], ["O", "1a", 0.5355, 0.5711, 0.2669], ["O", "1a", 0.559, 0.5715, 0.954], ["O", "1a", 0.6146, 0.9125, 0.329], ["O", "1a", 0.7393, 0.904, 0.637], ["O", "1a", 0.8039, 0.3441, 0.8451], ["O", "1a", 0.835, 0.6287, 0.2656], ["O", "1a", 0.836, 0.9745, 0.1563], ["O", "1a", 0.8671, 0.9613, 0.8509], ["O", "1a", 0.8787, 0.6087, 0.9656], ["O", "1a", 0.8901, 0.2734, 0.2588], ["O", "1a", 0.9721, 0.6595, 0.4864]], "relaxed_in": "r²SCAN+U (U = 1.7 eV on Mn)", "starting_structure": "a calculated one from the Alexandria database", "slab": {"atoms": 102, "thickness_A": 18.3, "surface_cell": {"a": 8.25, "b": 8.8, "gamma": 90.0}}}, "ground_state": {"method": "r²SCAN+U", "program": "dft", "energy_above_hull_meV_per_atom": 0, "magnetic_order": "ferromagnetic", "kind_of_order_is_decided_in_this_method": false}, "notes_on_the_results": {"notes": ["As cut, the slab has an electric field inside, from a polar cut or from charge that passes between its sides, and it wasn't relaxed. Another termination of this face needn't have one. Such a field tilts a slab's levels, and makes its energy depend on its thickness. So its figures are unreliable, and none is given as a value.", "The remaining notes are on the crystal's structure and ground state.", "The crystal's relaxation began in space group R3 with 34 atoms in the primitive cell, and didn't keep that symmetry.", "The magnetic order is undecided, since the lowest states are too close to rank with confidence. The spins lie 8.3 Å or more apart and hardly couple, so they would be paramagnetic at all but the lowest temperatures."], "on_the_method": {"known_error": "None applies, since it gives no value."}}, "run_times": {"this_property": ["The learned potential PET-OMat, first guess at the structure, which DFT may not use (34 atoms): 28 s on 4 vCPUs (AMD EPYC).", "The learned potential PET-OMat, screening and relaxations of candidate slabs, 5 runs: from 2.4 min (at most 96 atoms, 1 face) to 13 min (at most 200 atoms, 6 faces) on 16 vCPUs, summing to 25 min.", "r²SCAN+U single point, 32 runs (spin-polarised): from 27 s (34 atoms, 36 k-points) to 24 min (102 atoms, 49 k-points, cell with vacuum) on 16 vCPUs (AMD EPYC), summing to 4.1 h.", "r²SCAN+U relaxation in a fixed cell, 15 runs (spin-polarised): from 54 s (34 atoms, 36 k-points, 7 steps) to 19 min (102 atoms, 25 k-points, cell with vacuum, 9 steps) on 16 vCPUs (AMD EPYC), summing to 84 min.", "r²SCAN+U single point with band energies, 4 runs (spin-polarised): from 29 s (34 atoms, 3×3×3 k-mesh, bands at 1 k-point) to 21 min (102 atoms, 49 k-points, bands at 20 k-points, cell with vacuum) on 16 vCPUs (AMD EPYC), summing to 44 min.", "HSE06 single point with band energies (34 atoms, 3×3×3 k-mesh, bands at 3 k-points, spin-polarised): 1.7 min on 32 vCPUs (AMD EPYC).", "HSE06 single point (68 atoms, 4 k-points, spin-polarised, cell with vacuum): 55 min on 16 vCPUs (AMD EPYC).", "HSE06 single point, unfinished (68 atoms, 9 k-points, spin-polarised, cell with vacuum): 20 h on 16 vCPUs (AMD EPYC).", "Together these used 442 vCPU-hours.", "These runs were for 7 cuts of its faces together."]}}